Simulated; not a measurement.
{"formula": "BaSb2P", "space_group": "C2/m", "property": "refractive index and optical absorption", "method": {"name": "r²SCAN+rVV10 by independent particles, moved to HSE06's gap, without excitons, local fields, phonons or spin–orbit coupling", "program": "dft", "known_error": "In our tests on 54 crystals with direct gaps over 1.2 eV, it missed the refractive index measured below the gap by 3% on average, while Abbe numbers were about a quarter too high, and absorption near the edge was often only half the measured."}, "notes": ["If p, d or f levels of Sb form a band edge, spin–orbit coupling mixes them, which can brighten a weak or forbidden transition, though not one that parity forbids, and can shrink the spread between polarisations.", "Coordinates of k are in the reciprocal axes of the conventional cell."], "caution": "The crystal's structure or ground state is in some doubt; see the notes after the results.", "structure": {"cell": {"a": 12.287, "b": 8.554, "c": 5.314, "beta": 113.68}, "sites": [["Ba", "4i", 0.1741, 0, 0.3378], ["Sb", "8j", 0.1016, 0.26, 0.7532], ["P", "4i", 0.4063, 0, 0.972]], "relaxed_in": "r²SCAN+rVV10", "starting_structure": "a calculated one from the Open Quantum Materials Database"}, "values": {"refractive_index_at_long_wavelengths": 3.82, "electronic_permittivity": 14.6, "refractive_index_at_589_nm": 3.96, "refractive_index_at_589_nm_by_polarisation": {"at 39° from a": 3.61, "along b": 4.31, "at 15° from c": 4.38}, "birefringence_at_long_wavelengths": 1.149, "birefringence_at_589_nm": 0.77, "abbe_number": null, "onset_of_direct_absorption_at_1_per_μm_eV": 1.18, "onset_above_band_gap_eV": 0.92, "onset_of_direct_absorption_at_10_per_μm_eV": 1.34, "direct_absorption_at_589_nm_per_μm": 40, "efficiency_of_an_ideal_solar_cell_0.5_μm_thick_by_direct_absorption_percent": 2.0}, "ground_state": {"method": "r²SCAN+rVV10", "program": "dft", "energy_above_hull_meV_per_atom": 100, "magnetic_order": "none"}, "notes_on_the_results": {"notes": ["Every transition is moved up by 0.21 eV, which makes the least direct gap 0.81 eV, as in HSE06. The band gap in HSE06 is 0.26 eV, and without phonons nothing is absorbed between the two.", "The transition across r²SCAN+rVV10's least direct gap, at a point near k = (0.08, 0, −0.03), is forbidden or nearly so: its Kane energy 2|p|²/m is under 0.01 eV. The first transition at that point whose mean Kane energy is 1 eV or more lies 0.67 eV higher.", "Direct absorption that is under 1 per μm, but can still matter in a thick piece, begins at the least direct gap of 0.81 eV.", "Some polarisation reaches 1 per μm at 0.92 eV, and at 1.28 eV all of them do, a spread of 0.36 eV. The first polarisation lies along b and the last at 26° from c, 90° apart. In between, the strongest absorption falls back to 1.5 per μm, at 1.14 eV.", "Up to 8 eV, the mean ε₂, smoothed by 0.1 eV, has a peak of 14 at 2.1 eV.", "Light of 589 nm lies above the direct gap, so the index there is the real part of a complex one, which we haven't tested and which can change fast with the wavelength. The mean index doesn't rise from 656 nm to 486, where it is 4.12 and 3.60, so it has no Abbe number.", "Sunlight (AM1.5G) offers 69.0 mA/cm² above the band gap of 0.26 eV, of which a film 500 nm thick on a mirror, with no reflection at its front, absorbs 45.4 by direct transitions. With only the radiative loss of a perfect absorber with that gap, a film's efficiency would be 2.0%. With so indirect a gap a real film also absorbs with a phonon's help, as silicon does, and could be far more efficient.", "The onsets share the error of HSE06's gap. In our tests on 27 semiconductors to which it gave under 1 eV, HSE06 missed the measured gap by 0.2 eV on average.", "The remaining notes are on the crystal's structure and ground state.", "In r²SCAN+rVV10, a gap as narrow as this crystal's is often half the real one, or less."]}, "run_times": {"this_property": ["HSE06 single point with band energies, 3 runs (8 atoms, 75 k-points): from 28 s (bands at 15 k-points) to 40 s (bands at 7 k-points) on 16 vCPUs (Intel Xeon), summing to 1.8 min.", "r²SCAN+rVV10 single point with independent-particle optics (8 atoms, 256 k-points, 128-point k-mesh for the optics, 100 bands, k·p interpolation between the k-points): 34 s on 16 vCPUs (Intel Xeon).", "r²SCAN+rVV10 single point with independent-particle optics (8 atoms, 256 k-points, 1 k-point for the optics, 24 empty bands): 15 s on 16 vCPUs (Intel Xeon).", "Together these used 42 vCPU-minutes."]}}